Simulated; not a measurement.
{"material": "amorphous C₃₉B₃₀H₂₀N₁₁ at 2.471 g/cm³", "family": "covalent amorphous films", "design": {"base": "C", "second": "H", "second_percent": 20, "third": "N", "third_percent": 11, "fourth": "B", "fourth_percent": 30, "packing": 87}, "nominal_atomic_percent": {"B": 30.0, "C": 39.0, "H": 20.0, "N": 11.0}, "method": "One cell of this glass, which learned potentials quenched from the melt and DFT then relaxed. One cell's values scatter about the glass's. Springs hindered gas molecules from forming while it was hot, and where there is Si they also hinder any O from bonding to C or H. The density is an input. So fast a quench leaves far more dangling bonds than a real film has, and the composition may really crystallise or unmix. VASP then calculated the cells in r²SCAN+rVV10 at one k-point, without spin. A cell counts as relaxed if no force is over 0.15 eV/Å. A learned potential proposes how the ions follow a strain or a field, and directions in which it slides are pinned. That can leave one cell's modulus a fifth too high. The moduli are Voigt's averages, an upper bound. Neighbours are counted within 0.4 Å of the sum of their covalent radii but not across four-membered rings, and their means are over the atoms other than hydrogen. The mean bond length averages each kind of bond's median, and leaves out bonds to hydrogen. The formation energy is from the elements' crystals and molecules, whose runs had their own cutoff and k-meshes, with no correction. The electrons' responses are plain r²SCAN's. The spectrum is of independent electrons on a finer mesh, with the empty bands raised by HSE06's shift. The index is at 633 nm, from ε∞ in a finite field, with that spectrum's dispersion. A defect's absorption can pull a cell's index below √ε∞.", "check_against_measurements": {"summary": "Against measurements on deposited films, at their measured densities, this method's mean error, and its root-mean-square error in a change, were: Young's modulus 15% high and 31% (9 cases, and 4 with no value); index 31% high and 76% (10 cases, and 7 with no value); dielectric constant κ 4% low and 23% (13 cases, and 1 with no value). Over amorphous materials of all sorts, they were 1% high and 2% for 50 bond lengths, and 1% high and 13% for 53 coordination numbers. The index did no better than predicting no change. No formation energy or thermal conductivity was compared.", "properties": {"Young's modulus": {"bar": "missed, with an error in a change of 31%, against a bar of 22% and 143% for predicting no change", "least_change_taken_as_resolved": "37%"}, "dielectric constant κ": {"bar": "missed, with an error in a change of 23%, against a bar of 15% and 40% for predicting no change", "least_change_taken_as_resolved": "27%"}, "mean bond length": {"bar": "missed, with an error in a change of 2.7% among films, against a bar of 2% and 22% for predicting no change", "least_change_taken_as_resolved": "4%"}, "mean coordination number": {"bar": "missed, with an error in a change of 13% (15% among films), against a bar of 10% and 69% for predicting no change", "least_change_taken_as_resolved": "17%"}}, "failed": {"refractive index": "an error in a change of 76%, against a bar of 3.5% and 18% for predicting no change"}}, "atoms_in_the_cell": {"B": 34, "C": 44, "H": 23, "N": 13}, "density_g_per_cm3": 2.471, "youngs_modulus_gpa": 340.928, "mean_coordination": 3.802, "mean_bond_length_angstrom": 1.568, "formation_energy_ev_per_atom": 0.059, "pressure_gpa": 9.095, "refractive_index": 2.885, "bulk_modulus_gpa": 200.981, "shear_modulus_gpa": 140.037, "electronic_dielectric_constant": 7.206, "hse06_gap_between_levels_at_gamma_ev": 1.551, "failures": ["It gave no ions' response. The learned potential, which proposes the ions' moves, kept sliding into other minima."], "structure_from_the_learned_potential": {"cubic_cell_side_angstrom": 9.045, "positions_angstrom": {"B": [[4.314, 3.976, 0.784], [0.8, 0.633, 1.947], [5.278, 4.784, 4.92], [8.756, 8.243, 3.181], [8.438, 2.5, 1.149], [8.995, 4.012, 9.013], [0.342, 6.592, 3.211], [2.698, 8.729, 0.824], [2.045, 5.432, 0.519], [4.49, 4.846, 7.076], [1.049, 2.916, 6.107], [2.662, 8.03, 6.032], [8.013, 2.391, 4.694], [0.49, 0.583, 5.673], [0.374, 7.701, 6.592], [2.728, 2.129, 1.66], [4.847, 7.11, 5.031], [6.915, 7.305, 8.939], [1.234, 7.895, 3.937], [7.626, 5.115, 0.778], [8.921, 7.155, 1.619], [2.885, 6.614, 4.073], [1.072, 2.902, 2.971], [0.364, 6.564, 8.908], [3.835, 1.841, 8.517], [5.188, 7.565, 1.006], [3.472, 0.043, 8.45], [0.17, 1.453, 7.976], [6.779, 3.471, 2.267], [2.641, 1.182, 7.2], [4.663, 5.642, 2.673], [5.572, 6.271, 8.894], [1.68, 5.232, 2.407], [0.072, 5.525, 6.188]], "C": [[3.9, 2.271, 6.998], [2.084, 4.024, 6.321], [5.004, 0.525, 8.771], [1.242, 8.325, 5.434], [5.484, 0.358, 6.417], [1.429, 6.594, 1.628], [7.768, 0.171, 3.927], [6.804, 2.946, 3.833], [5.567, 3.827, 8.856], [5.462, 0.069, 1.059], [5.931, 0.232, 7.77], [6.091, 4.981, 0.631], [3.564, 0.092, 3.517], [6.367, 2.658, 8.89], [4.738, 1.502, 6.08], [4.534, 2.058, 4.723], [5.428, 6.058, 3.988], [6.454, 0.62, 3.233], [0.456, 4.288, 2.653], [4.004, 6.613, 1.483], [3.19, 1.468, 4.103], [5.854, 8.172, 5.667], [6.922, 2.509, 7.524], [4.169, 3.588, 4.894], [7.199, 8.637, 8.194], [3.226, 3.871, 3.789], [1.342, 5.158, 7.086], [3.582, 5.487, 0.459], [4.208, 5.928, 8.167], [2.94, 5.176, 3.33], [8.377, 4.099, 1.651], [2.644, 7.952, 3.225], [2.62, 2.646, 3.228], [6.339, 0.886, 1.721], [0.146, 1.858, 2.407], [0.985, 5.126, 8.556], [8.54, 9.028, 8.081], [8.869, 4.658, 4.994], [0.004, 5.167, 3.756], [3.576, 3.665, 6.433], [2.689, 7.484, 1.785], [5.678, 1.929, 3.72], [0.555, 7.922, 8.124], [6.801, 2.174, 1.159]], "H": [[6.405, 7.584, 6.395], [7.999, 9.011, 1.305], [1.501, 8.362, 8.377], [3.718, 6.803, 7.766], [7.467, 1.629, 7.244], [6.482, 6.244, 3.76], [5.857, 8.766, 3.302], [6.373, 5.703, 6.461], [5.127, 2.195, 2.813], [7.914, 4.527, 8.5], [4.125, 0.28, 2.606], [5.527, 4.033, 7.807], [2.014, 6.015, 6.958], [6.114, 2.586, 6.806], [2.52, 1.308, 4.936], [7.935, 6.88, 5.336], [6.656, 8.338, 4.928], [6.545, 3.855, 4.399], [2.061, 4.513, 5.345], [6.541, 6.437, 8.033], [8.299, 1.728, 2.967], [4.32, 8.808, 4.217], [7.509, 3.396, 7.299]], "N": [[1.105, 1.557, 6.72], [9.001, 3.259, 5.24], [2.095, 0.819, 1.439], [5.44, 4.475, 1.909], [8.41, 6.741, 6.218], [8.315, 0.963, 4.93], [3.526, 2.681, 0.676], [8.866, 8.613, 1.682], [3.076, 8.845, 7.076], [0.087, 2.527, 8.853], [3.448, 6.989, 5.385], [8.042, 6.535, 0.58], [5.674, 5.013, 6.251]]}}, "structure_relaxed_by_dft": {"cubic_cell_side_angstrom": 9.045, "positions_angstrom": {"B": [[4.288, 3.955, 0.771], [0.796, 0.51, 2.181], [5.298, 4.789, 4.909], [8.77, 8.313, 3.185], [8.463, 2.463, 1.185], [9.03, 3.989, 0.019], [0.266, 6.618, 3.191], [2.69, 8.741, 0.877], [2.05, 5.48, 0.463], [4.466, 4.871, 7.028], [1.044, 2.908, 6.112], [2.68, 8.038, 6.03], [7.994, 2.402, 4.714], [0.513, 0.593, 5.683], [0.366, 7.675, 6.547], [2.708, 2.076, 1.684], [4.883, 7.111, 5.055], [6.902, 7.275, 8.895], [1.203, 8.01, 3.886], [7.626, 5.066, 0.71], [8.901, 7.128, 1.593], [3.031, 6.598, 4.072], [1.088, 2.896, 2.978], [0.323, 6.558, 8.856], [3.721, 1.86, 8.508], [5.178, 7.572, 0.964], [3.428, 0.1, 8.472], [0.166, 1.452, 7.99], [6.825, 3.46, 2.254], [2.62, 1.165, 7.248], [4.706, 5.659, 2.656], [5.542, 6.234, 8.884], [1.687, 5.272, 2.463], [0.06, 5.515, 6.179]], "C": [[3.907, 2.296, 6.987], [2.075, 4.02, 6.29], [5.005, 0.527, 8.782], [1.245, 8.338, 5.419], [5.491, 0.37, 6.414], [1.448, 6.57, 1.635], [7.751, 0.188, 3.968], [6.809, 2.945, 3.828], [5.534, 3.778, 8.837], [5.487, 0.077, 1.062], [5.916, 0.248, 7.771], [6.086, 4.937, 0.614], [3.571, 0.069, 3.557], [6.357, 2.622, 8.878], [4.716, 1.511, 6.084], [4.538, 2.064, 4.714], [5.456, 6.08, 3.977], [6.45, 0.632, 3.244], [0.499, 4.287, 2.648], [4.004, 6.604, 1.481], [3.201, 1.465, 4.107], [5.875, 8.188, 5.676], [6.952, 2.533, 7.508], [4.189, 3.588, 4.869], [7.19, 8.633, 8.177], [3.242, 3.865, 3.775], [1.338, 5.153, 7.057], [3.574, 5.468, 0.456], [4.194, 5.925, 8.143], [2.955, 5.174, 3.341], [8.4, 4.088, 1.649], [2.673, 7.889, 3.259], [2.631, 2.637, 3.233], [6.351, 0.885, 1.732], [0.157, 1.838, 2.445], [0.984, 5.129, 8.537], [8.519, 9.032, 8.106], [8.876, 4.656, 4.98], [0.043, 5.194, 3.753], [3.571, 3.688, 6.398], [2.699, 7.462, 1.793], [5.677, 1.935, 3.71], [0.521, 7.923, 8.102], [6.821, 2.172, 1.172]], "H": [[6.424, 7.594, 6.408], [7.991, 9.02, 1.255], [1.499, 8.324, 8.336], [3.695, 6.807, 7.76], [7.494, 1.66, 7.188], [6.522, 6.268, 3.766], [5.841, 8.787, 3.343], [6.386, 5.705, 6.455], [5.122, 2.2, 2.804], [7.928, 4.524, 8.51], [4.156, 0.241, 2.658], [5.491, 4.006, 7.796], [2.007, 6.014, 6.931], [6.15, 2.651, 6.783], [2.532, 1.334, 4.951], [7.931, 6.856, 5.302], [6.7, 8.337, 4.913], [6.548, 3.878, 4.362], [2.014, 4.494, 5.308], [6.504, 6.448, 7.99], [8.312, 1.866, 3.026], [4.294, 8.804, 4.307], [7.546, 3.429, 7.335]], "N": [[1.106, 1.551, 6.734], [8.993, 3.256, 5.253], [2.076, 0.781, 1.533], [5.444, 4.475, 1.911], [8.386, 6.733, 6.202], [8.277, 0.972, 4.983], [3.48, 2.673, 0.682], [8.819, 8.592, 1.662], [3.067, 8.826, 7.098], [0.108, 2.514, 8.882], [3.482, 6.97, 5.412], [8.025, 6.505, 0.549], [5.675, 5.019, 6.244]]}}, "run_times": ["melt and quenches on learned NEPs in LAMMPS, and an anneal on PET-MAD-S 1.6, 6 runs (114 to 118 atoms): 7,515 to 8,901 s each on 4 vCPUs (AMD EPYC).", "r²SCAN+rVV10 relaxation in VASP, 6 runs (114 to 118 atoms): 418 to 901 s each on 16 vCPUs (AMD EPYC, Intel Xeon).", "r²SCAN response to a field in VASP, 3 runs (114 to 115 atoms): 490 to 1,019 s each on 16 vCPUs (AMD EPYC, Intel Xeon).", "r²SCAN+rVV10 force constants in VASP, 2 runs (115 atoms): 610 to 968 s each on 16 vCPUs (AMD EPYC).", "r²SCAN+rVV10 elastic constants in VASP, 6 runs (114 to 118 atoms): 535 to 1,323 s each on 16 vCPUs (AMD EPYC, Intel Xeon).", "HSE06 levels in VASP, 4 runs (114 to 115 atoms): 49 to 70 s each on 16 vCPUs (AMD EPYC).", "r²SCAN optical spectrum in VASP, 4 runs (114 to 115 atoms): 199 to 847 s each on 16 vCPUs (AMD EPYC).", "r²SCAN+rVV10 force constants in VASP, with no result: 479 s on 16 vCPUs (AMD EPYC).", "r²SCAN response to a field in VASP, with no result: 2,441 s on 16 vCPUs (AMD EPYC)."]}